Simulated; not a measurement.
{"formula": "La12Cu5Ga", "space_group": "Immm", "property": "relaxed structure and formation energy", "method": {"name": "r²SCAN", "program": "dft", "known_error": "On alloys and other crystals with few anions or none in our tests, it missed measured formation enthalpies by 0.05 eV per atom and volumes by 1.5% on average. Its competing phases and elements may have used any of our builds. Put on one zero, their energies agreed within 0.13 meV per atom in nine of ten, but about one magnetic run in fifty ended in another state."}, "notes": ["The hull is built from a list of measured and predicted phases of these elements, in the same method. Most of those were relaxed by a learned potential and then loosely by DFT, which in a few left the potential's cell as it was.", "In our tests the cohesive energies of 22 transition metals missed by 0.4 eV per atom on average, and a compound carries its elements' errors in proportion.", "The states at the Fermi level are averaged over about 0.1 eV.", "A label such as La1 counts that element's sites, in the structure's order.", "The formation energy is relative to double hcp La, fcc Cu and α-Ga.", "Our list of phases has no other structure of this formula, so none was compared."], "structure": {"cell": {"a": 9.782, "b": 10.33, "c": 10.439}, "sites": [["La", "8l", 0, 0.1842, 0.2442], ["La", "8m", 0.3022, 0, 0.3322], ["La", "8n", 0.273, 0.1684, 0], ["Cu", "2a", 0, 0, 0], ["Cu", "4g", 0, 0.3483, 0], ["Cu", "4j", 0.5, 0, 0.1208], ["Ga", "2c", 0.5, 0.5, 0]], "relaxed_in": "r²SCAN", "before_relaxation": {"source": "a calculated one from the Alexandria database", "space_group": "Immm", "cell": {"a": 9.883, "b": 10.152, "c": 10.451}, "sites": [["La", "8l", 0, 0.1879, 0.2467], ["La", "8m", 0.2953, 0, 0.328], ["La", "8n", 0.2706, 0.1738, 0], ["Cu", "2a", 0, 0, 0], ["Cu", "4g", 0, 0.3575, 0], ["Cu", "4j", 0.5, 0, 0.1205], ["Ga", "2c", 0.5, 0.5, 0]]}}, "values": {"formation_energy_eV_per_atom": -0.133, "energy_above_hull_meV_per_atom": 46, "cohesive_energy_eV_per_atom": 3.99, "band_gap_eV": 0.0, "states_at_fermi_level_per_eV_per_atom": 1.29, "unenhanced_sommerfeld_coefficient_mJ_per_K2_per_mol_of_atoms": 3.05, "density_g_per_cm3": 6.47, "volume_Å3_per_atom": 29.3, "magnetic_order": "none", "dimensions_of_bonding": 3, "is_polar": false, "nearest_neighbours_Å": {"Cu–Cu": 2.52, "La–Cu": 2.93, "La–Ga": 3.28}, "neighbours": {"La1": "3 Cu (1 at 3.06, 1 at 3.18 and 1 at 3.55 Å), 1 Ga at 3.28 Å and 9 La at 3.63 to 3.88 Å", "La2": "3 Cu (1 at 2.93 and 2 at 3.04 Å), 1 Ga at 3.44 Å and 10 La at 3.50 to 3.92 Å", "La3": "4 Cu (2 at 3.09, 1 at 3.19 and 1 at 3.25 Å), 9 La at 3.48 to 3.92 Å and 1 Ga at 4.08 Å", "Cu1": "8 La (4 at 3.18 and 4 at 3.19 Å)", "Cu2": "8 La (4 at 3.04, 2 at 3.06 and 2 at 3.25 Å) and 1 Cu at 3.13 Å", "Cu3": "1 Cu at 2.52 Å and 8 La (2 at 2.93, 4 at 3.09 and 2 at 3.55 Å)", "Ga": "12 La (4 at 3.28, 4 at 3.44 and 4 at 4.08 Å) [distorted icosahedron]"}, "lowest_mixture_of_other_formulas": [{"formula": "La2Cu", "space_group": "Pnma", "share_of_atoms": 0.667, "formation_energy_eV_per_atom": -0.115, "structure_is_by_analogy": true}, {"formula": "La3Ga", "space_group": "P2_1/c", "share_of_atoms": 0.222, "formation_energy_eV_per_atom": -0.38, "structure_is_from": "our own calculations"}, {"formula": "LaCu", "space_group": "Pnma", "share_of_atoms": 0.111, "formation_energy_eV_per_atom": -0.162, "structure_is_from": "the Materials Project"}], "energy_above_that_mixture_meV_per_atom": 46}, "notes_on_the_results": {"notes": ["DFT reaches this structure both by itself and after a learned potential has taken the relaxation's first steps. No distortion of lower symmetry was looked for, except any that an order of spins or orbitals brings, so the crystal may be unstable against one.", "No lower state came from starting with parallel or opposed spins. The first, coarse run had moments, which died in the relaxation."]}, "run_times": {"relaxation_and_ground_state": ["The learned potential PET-MAD, first guess at the structure, which DFT may not use (18 atoms): 12 s on 4 vCPUs (AMD EPYC).", "r²SCAN single point, 3 runs (18 atoms): from 30 s (72 k-points, light settings) to 2.2 min (3×3×3 k-mesh, spin-polarised) on 4 vCPUs (Intel Xeon), summing to 4.5 min.", "r²SCAN single point, 16 runs (18 atoms): from 17 s to 1.9 min (both of those: 72 k-points, spin-polarised, light settings) on 16 vCPUs, summing to 14 min.", "r²SCAN relaxation, 3 runs (18 atoms): from 13 s (3×3×3 k-mesh, 4 steps) to 84 s (72 k-points, spin-polarised, 6 steps) on 16 vCPUs (Intel Xeon), summing to 3.0 min.", "r²SCAN single point with band energies (18 atoms, 96 k-points, bands at 107 k-points): 99 s on 16 vCPUs (Intel Xeon).", "Together these used 5.2 vCPU-hours."]}}